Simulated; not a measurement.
{"formula": "Na3MnTi2S6", "space_group": "P-1", "property": "refractive index and optical absorption", "method": {"name": "r²SCAN by independent particles, moved to HSE06's gap, without excitons, local fields, phonons or spin–orbit coupling", "program": "dft", "known_error": "We have no test on magnets, and in our tests on 54 other crystals with direct gaps over 1.2 eV, it missed the refractive index measured below the gap by 3% on average."}, "notes": ["HSE06 can hold up moments and open a false gap in a compound that is really a metal, as many with one d electron or a mixed valence are.", "The onsets share the error of HSE06's gap. In our tests on 44 magnetic insulators of 3d metals, HSE06 missed the measured gap, mostly an edge of absorption, by 0.7 eV on average, and was usually too wide.", "The remaining notes are on the crystal's structure and ground state.", "r²SCAN can choose the wrong magnetic order, or give one to a crystal that really has none."], "caution": "Some of these results are doubtful; see the notes after them.", "structure": {"cell": {"a": 6.281, "b": 6.283, "c": 6.872, "alpha": 81.47, "beta": 72.14, "gamma": 60.44}, "sites": [["Na", "1a", 0, 0, 0], ["Na", "2i", 0.3467, 0.3224, 0.9976], ["Mn", "1f", 0.5, 0, 0.5], ["Ti", "2i", 0.1559, 0.6538, 0.4996], ["S", "2i", 0.0814, 0.345, 0.7214], ["S", "2i", 0.2237, 0.0031, 0.2943], ["S", "2i", 0.4335, 0.6557, 0.706]], "relaxed_in": "r²SCAN", "starting_structure": "a calculated one from the Alexandria database"}, "values": {"refractive_index_at_long_wavelengths": 2.81, "electronic_permittivity": 7.9, "refractive_index_at_589_nm": 2.81, "refractive_index_at_589_nm_by_polarisation": {"at 54° from b": 2.89, "at 27° from c": 2.71, "at 21° from a": 3.05}, "birefringence_at_long_wavelengths": 0.656, "birefringence_at_589_nm": 0.335, "abbe_number": null, "onset_of_direct_absorption_at_1_per_μm_eV": 1.47, "onset_above_band_gap_eV": 0.21, "onset_of_direct_absorption_at_10_per_μm_eV": 1.61, "direct_absorption_at_589_nm_per_μm": 22, "efficiency_of_an_ideal_solar_cell_0.5_μm_thick_by_direct_absorption_percent": 28.1}, "ground_state": {"method": "r²SCAN", "program": "dft", "energy_above_hull_meV_per_atom": 0, "magnetic_order": "antiferromagnetic"}, "notes_on_the_results": {"notes": ["Every transition is moved up by 0.81 eV, which makes the least direct gap 1.31 eV, as in HSE06. The band gap in HSE06 is 1.26 eV, and without phonons nothing is absorbed between the two.", "The transition across r²SCAN's least direct gap is weak: its Kane energy 2|p|²/m is 0.01 eV, as a mean over polarisations. The first transition at that point whose mean Kane energy is 1 eV or more lies 2.39 eV higher.", "The polarisations' onsets lie close together: their spread, from where one reaches 1 per μm to where all do, is 0.03 eV.", "Up to 8 eV, the mean ε₂, smoothed by 0.1 eV, has peaks of 7.7 at 1.8 eV, 5.6 at 3.8 eV and 7.6 at 5.1 eV.", "Light of 589 nm lies above the direct gap, so the index there is the real part of a complex one, which we haven't tested and which can change fast with the wavelength. The mean index doesn't rise from 656 nm to 486, where it is 3.00 and 2.39, so it has no Abbe number.", "Sunlight (AM1.5G) offers 37.0 mA/cm² above the band gap of 1.26 eV, of which a film 500 nm thick on a mirror, with no reflection at its front, absorbs 31.6 by direct transitions. With only the radiative loss of a perfect absorber with that gap, a film's efficiency would be 28.1%. That is as uncertain as the absorption near the edge.", "The shift exceeds the gap that it corrects, so the strength of the absorption near the edge is uncertain. Where that absorption is strong, the index is uncertain too, even at long wavelengths. In a magnet one shift for all transitions is crude, and those within an ion's own shell, which colour many such crystals, are missing.", "The remaining notes are on the crystal's structure and ground state.", "The crystal's relaxation began in space group C2/m with 12 atoms in the primitive cell, and didn't keep that symmetry.", "Without a U, the gap in r²SCAN of a compound with moments on an open d shell can be several times too narrow."]}, "run_times": {"this_property": ["HSE06 single point with band energies (24 atoms, 18 k-points, bands at 11 k-points, spin-polarised): 53 s on 16 vCPUs (AMD EPYC).", "r²SCAN single point with independent-particle optics (24 atoms, 90 k-points, 45-point k-mesh for the optics, 220 bands, k·p interpolation between the k-points, spin-polarised): 5.8 min on 16 vCPUs (Intel Xeon).", "r²SCAN single point with independent-particle optics (24 atoms, 90 k-points, 1 k-point for the optics, 63 empty bands, spin-polarised): 3.0 min on 16 vCPUs (Intel Xeon).", "Together these used 2.6 vCPU-hours."]}}